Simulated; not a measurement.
{"formula": "Mg4CdS5", "space_group": "I-4m2", "property": "infrared spectrum", "method": {"name": "r²SCAN, from the harmonic vibrations at Γ and the Born charges", "program": "dft", "known_error": "In our tests of r²SCAN on 200 measured infrared and Raman lines of 41 crystals, half of the frequencies were within 1.6% and nine in ten within 7%, soft ones worst, but no intensity was compared with a measurement."}, "notes": ["By symmetry, the optical modes are 4A1, seen in Raman spectra alone; and 5B2 + 9E, seen in both Raman and infrared spectra.", "Only a few kinds of bond are examined in naming a mode's motion, so it may also stretch others.", "The lines are at their harmonic, transverse frequencies. Stability away from Γ wasn't calculated. Intensities are areas, averaged over directions and for a mole of the formula as it's written. A relative one has the largest as 100, and is null where symmetry forbids the line. Brackets give the direction of the field that is absorbed. Only the main shares of the kinetic energy are given.", "The remaining notes are on the crystal's structure and ground state.", "The gap in r²SCAN is typically 20 to 30% too narrow, by our tests."], "structure": {"cell": {"a": 4.037, "c": 28.479}, "sites": [["Mg", "4e", 0, 0, 0.2009], ["Mg", "4e", 0, 0, 0.3974], ["Cd", "2a", 0, 0, 0], ["S", "2c", 0, 0.5, 0.25], ["S", "4f", 0, 0.5, 0.054], ["S", "4f", 0, 0.5, 0.6518]], "relaxed_in": "r²SCAN", "starting_structure": "a calculated one, made by putting other elements into a structure from the Materials Project or the Crystallography Open Database and relaxing it with the learned potential PET-OMat"}, "values": {"infrared_active_lines": 14, "strongest_line_cm-1": 333, "its_intensity_km_per_mol": 1183, "total_intensity_km_per_mol": 3598, "highest_polar_longitudinal_frequency_cm-1": 422, "lines": [{"frequency_cm-1": 56, "symmetry": "E (⊥ c)", "relative_intensity": 0, "raman_active": true, "kinetic_energy": "Cd 51%, S 30%, Mg 19%"}, {"frequency_cm-1": 81, "symmetry": "E (⊥ c)", "relative_intensity": 0, "raman_active": true, "kinetic_energy": "S 54%, Mg 45%"}, {"frequency_cm-1": 106, "symmetry": "E (⊥ c)", "relative_intensity": 0, "raman_active": true, "kinetic_energy": "S 50%, Mg 45%"}, {"frequency_cm-1": 108, "symmetry": "B2 (∥ c)", "relative_intensity": 0, "raman_active": true, "kinetic_energy": "Cd 42%, S 37%, Mg 21%"}, {"frequency_cm-1": 127, "symmetry": "E (⊥ c)", "relative_intensity": 0, "raman_active": true, "kinetic_energy": "S 51%, Mg 49%"}, {"frequency_cm-1": 140, "symmetry": "A1", "relative_intensity": null, "raman_active": true, "kinetic_energy": "S 59%, Mg 41%"}, {"frequency_cm-1": 217, "symmetry": "B2 (∥ c)", "relative_intensity": 4, "raman_active": true, "kinetic_energy": "S 52%, Mg 29%, Cd 19%"}, {"frequency_cm-1": 251, "symmetry": "E (⊥ c)", "relative_intensity": 32, "raman_active": true, "kinetic_energy": "S 85%", "motion": "stretches Cd–S"}, {"frequency_cm-1": 261, "symmetry": "A1", "relative_intensity": null, "raman_active": true, "kinetic_energy": "S 73%, Mg 27%"}, {"frequency_cm-1": 286, "symmetry": "B2 (∥ c)", "relative_intensity": 19, "raman_active": true, "kinetic_energy": "S 89%"}, {"frequency_cm-1": 330, "symmetry": "E (⊥ c)", "relative_intensity": 8, "raman_active": true, "kinetic_energy": "Mg 51%, S 49%", "motion": "stretches Mg–S"}, {"frequency_cm-1": 331, "symmetry": "E (⊥ c)", "relative_intensity": 0, "raman_active": true, "kinetic_energy": "Mg 53%, S 47%", "motion": "stretches Mg–S"}, {"frequency_cm-1": 333, "symmetry": "E (⊥ c)", "relative_intensity": 100, "raman_active": true, "kinetic_energy": "Mg 55%, S 45%", "motion": "stretches Mg–S"}, {"frequency_cm-1": 338, "symmetry": "B2 (∥ c)", "relative_intensity": 78, "raman_active": true, "kinetic_energy": "Mg 59%, S 40%", "motion": "stretches Mg–S"}, {"frequency_cm-1": 341, "symmetry": "E (⊥ c)", "relative_intensity": 60, "raman_active": true, "kinetic_energy": "Mg 55%, S 45%", "motion": "stretches Mg–S"}, {"frequency_cm-1": 362, "symmetry": "A1", "relative_intensity": null, "raman_active": true, "kinetic_energy": "Mg 73%, S 27%", "motion": "stretches Mg–S"}, {"frequency_cm-1": 393, "symmetry": "B2 (∥ c)", "relative_intensity": 3, "raman_active": true, "kinetic_energy": "Mg 61%, S 39%", "motion": "stretches Mg–S"}, {"frequency_cm-1": 409, "symmetry": "A1", "relative_intensity": null, "raman_active": true, "kinetic_energy": "Mg 59%, S 41%", "motion": "stretches Mg–S"}]}, "ground_state": {"method": "r²SCAN", "program": "dft", "energy_above_hull_meV_per_atom": 27, "magnetic_order": "none"}, "notes_on_the_results": {"notes": ["The Born charges, as means over directions and each element's atoms, are 1.92 for Mg, 2.02 for Cd and −1.94 for S.", "The remaining notes are on the crystal's structure and ground state.", "Another structure of this formula, one from Alexandria in space group P3m1, lies 6 meV per atom below the crystal."]}, "run_times": {"this_property": ["r²SCAN DFPT Γ-point phonons, permittivity and Born charges with their ground state (10 atoms, 49 k-points, further k-points of its own for the field's response): 24 s on 16 vCPUs (AMD EPYC)."]}}